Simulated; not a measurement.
{"formula": "MgF2", "space_group": "P4_2/mnm", "property": "core-level shift in X-ray photoemission", "of": {"line": "Mg 2p", "reference": "magnesium, in space group 194"}, "method": {"name": "r²SCAN without spin–orbit coupling, with a core electron taken out of one atom in a supercell of 48 atoms, and the valence electrons relaxed (ΔSCF). Our own script subtracts the reference crystal's result", "program": "VASP 6.6.1, with our DFT code and pydefect 0.10.1 for a charged supercell's images", "known_error": "Our only tests on halides were five lines of Cl, Br and I, whose shifts lay from 0.3 eV below rough measured ones to 1.7 above them, and in oxides with a gap most shifts were about 1 eV too high."}, "notes": ["The hole leaves the supercell charged. The screening part includes a correction of +1.32 eV for its periodic images, with the electrons' permittivity of 1.9 to 2.0 that our DFT code gives in r²SCAN.", "Where Mg is bonded to oxygen or fluorine, as here, its line is less sure than usual. In our tests on oxides, a second code's shifts differed from VASP's by 0.3 to 0.5 eV.", "Counted from the valence band's top, as the known error's measurements of such crystals are too, a shift tells as much of that top as of the atom's charge. Counted from the Fermi level, as most spectra are, the line would lie higher by up to that top's real distance from the conduction band. The top is r²SCAN's, whose error differs between kinds of state, so a small shift between two crystals with unlike tops may be the functional's.", "A positive shift is a higher binding energy than the reference's. The initial-state part is from the level's depth in the ground state, and the screening part is positive where the hole is screened less well than in the reference. Satellites, vibrations and surfaces are left out.", "The level's depth is from the crystal's own cell, and the screening part from two runs of the supercell with the same settings, with the hole and without. There the hole's atom is a species of its own, and the others may have softer PAW files.", "The reference was calculated at its measured structure.", "The remaining notes are on the crystal's structure and ground state.", "The gap of a halide in r²SCAN is typically 25 to 35% too narrow, by our tests."], "structure": {"cell": {"a": 4.622, "c": 3.046}, "sites": [["Mg", "2a", 0, 0, 0], ["F", "4f", 0.3029, 0.3029, 0]], "relaxed_in": "r²SCAN", "starting_structure": "a measured one from the Crystallography Open Database"}, "values": {"binding_energy_from_the_valence_band_top_eV": 47.29, "binding_energy_shift_eV": -2.21, "initial_state_part_eV": -5.7, "screening_part_eV": 3.49, "counted_from": "the valence band's top", "reference_counted_from": "the Fermi level"}, "ground_state": {"method": "r²SCAN", "program": "our DFT code", "energy_above_hull_meV_per_atom": 0, "magnetic_order": "none"}, "run_times": {"this_property": ["Our DFT code, r²SCAN DFPT permittivity and Born charges with their ground state (6 atoms, 128 k-points, 128-point k-mesh for the density and further k-points of its own for the field's response): 6 s on 4 vCPUs (AMD EPYC).", "pydefect, image-charge correction: 2 s on 4 vCPUs (AMD EPYC).", "Its runs, timed or not, include those on its reference."]}}